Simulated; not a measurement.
{"step": "Ti(cyclo[CCHCHCHCHCH])(C6H6)* → Ti(C6H6)* + cyclo[CCHCHCHCHCH]*", "abbreviations": {"C6H6": "benzene, C6H6"}, "face": "γ-TiAl(110)", "about": "Part of a network of reactions for the thermal atomic layer deposition of TiAl on itself. The slab was cut from the crystal at rev-vdW-DF2's lattice (a = 2.808, c = 4.064 Å), and is 8.4 Å thick, with its lowest 57% of atoms held and Al outermost. Its indices are those of the usual four-atom cell, whose a is √2 times that one. In rev-vdW-DF2 it had the lowest surface energy, by only 1 to 3%, of 8 endings of 5 low-index faces that aren't polar, each in its smallest cell, at chemical potentials midway between those of the film's equilibria with its two neighbouring solids. In rev-vdW-DF2's tests of this slab with Cl, CO and an adatom, a finer k-mesh than the energies' moved an energy of adsorption by up to 0.02 eV (1.3%), a wider cell (where the site was the same) by 0.02 eV (1.4%), and more held layers by 0.09 eV (6.0%), where the percentages are of those energies' mean size. The film is taken to be this form of the crystal, though it may grow in another, or be amorphous. The clean slab has no moment in rev-vdW-DF2, but r²SCAN+rVV10 has a magnetic state that is 5 meV an atom lower, which isn't used.", "method": "Plane-wave PAW DFT in our DFT code. rev-vdW-DF2 made the structures and vibrations, from starts that learned potentials proposed, and r²SCAN+rVV10, optB88-vdW and RPBE are single points on those structures. optB88-vdW is close kin to rev-vdW-DF2, so their agreement shows little, and RPBE has no dispersion, so it binds large fragments too weakly. A star marks what is adsorbed. Each fragment is alone in its cell on a clean face, where a film that grows is crowded and rough. Energies are electronic, with no zero-point energy unless they say so. The slab is Al64Ti48, with its lowest 64 atoms held, in a cell of 1.83 nm² by 27.5 Å, with a dipole correction. Its k-mesh is 2×2 shifted for structures and 2×2 shifted for energies, which are extrapolated from a Gaussian smearing of 0.2 eV. Each energy had a search for lower electronic states. rev-vdW-DF2's also tested for a magnet, and the other methods have spin only where it found one. Wavenumbers are with the slab held still, so by the reduced mass the stretch of a bond to one of its atoms is too low, by up to about half where that atom is much the lighter. Reactants and products are each at their lowest found, and apart, from runs that aren't among those timed here. Atoms count as bonded within 1.22 times the sum of their covalent radii plus 0.1 Å, and hollows of different stacking aren't told apart.", "search": "The learned potential PET-MAD began 32 scans, and refined the lowest, which it also tried at 24 other places. Another learned potential climbed from 32 copies of the lowest tops. DFT tried 3 of the lowest paths, and a lower one may exist. Moves between sites and conformers are taken to be faster than the step. One calculator jumped between all these structures, which is the likely cause of any warning on its trajectory's energy.", "known_errors": ["Against 15 barriers of small molecules on Ru, Rh, Ir and NiAl, derived from measurements (three are those of functionals that match molecular beams, one of them RPBE), the mean absolute error was 0.41 eV (46% of the mean size) in rev-vdW-DF2, 0.50 (55%) in r²SCAN+rVV10, 0.35 (39%) in optB88-vdW and 0.16 (18%) in RPBE. On average rev-vdW-DF2 put the 7 from the gas 0.56 eV (77%) too low, the 5 splittings on the surface 0.29 eV (31%) too low and the 3 recombinations 0.28 eV (22%) too high. In rev-vdW-DF2, 29 differences between them of over 0.2 eV (0.87 on average) were 58% off, and 86% had the right sign. So rev-vdW-DF2 missed our pass mark (0.2 eV and 25%, with differences under 50% off and 85% right in sign). RPBE met it. Trends between faces are barely tested. No measured case had a halogen, a precursor or a large ligand, or was on Mo or a silicide.", "In all 26 whole reactions that were checked against tabulated enthalpies (of metal halides, carbonyls and RuO₄), all four methods put the way from the gaseous precursor to the film too far uphill, by a mean 1.6 to 1.9 eV a molecule (47% to 57% of the mean size). Their spread doesn't show this error, and how it's shared among the steps is unknown.", "A random 162 steps were searched again on PET-MAD alone, about three times as hard and from another seed. In rev-vdW-DF2 its top was over 0.1 eV lower (about 14% of a typical barrier) in 24, and that much higher in 11. Only 10 of the lower ones were converged saddles that lead to the products, and those were at most 0.5 eV lower.", "As a test of the program alone, VASP made r²SCAN+rVV10 single points on the same structures for 1099 steps of smaller fragments without spin. Its barriers differed from our DFT code's by a mean 0.004 eV (0.6% of their mean size), and by at most 0.03."], "outcome": "The top is a saddle that was converged on DFT's forces, with a negative curvature along its mode. DFT relaxations from its two sides gave the structures before and after it. Those could stop at 0.05 eV/Å, so either may be a shelf and no true minimum.", "top_above_the_reactants_eV": {"rev-vdW-DF2": 0.16, "r²SCAN+rVV10": 0.22, "optB88-vdW": 0.16, "RPBE": 0.11, "range": "0.11 eV, 68% of their mean size (0.06 eV without RPBE)"}, "reaction_energy_eV": {"rev-vdW-DF2": -0.19, "r²SCAN+rVV10": -0.13, "optB88-vdW": -0.17, "RPBE": -0.4, "range": "0.27 eV, 121% of their mean size (0.06 eV without RPBE)", "signs": "agree"}, "rates": {"about": "By transition-state theory, at kT/h over the highest in free energy of the top and the two sides, with no tunnelling, diffusion or count of equivalent paths. Where two fragments meet, a constant is per site, and is to be multiplied by both coverages. The adsorbate's atoms vibrate harmonically on a rigid slab, with imaginary modes and those under 50 cm⁻¹ raised to that, which understates the entropy of what is loosely bound.", "°C": [200, 300, 400], "forward": {"rev-vdW-DF2_zero_point_change_to_the_top_eV": -0.01, "rev-vdW-DF2_prefactor_over_the_top_at_300_°C_per_s": "3.9e+12", "log10_rate_constant_per_s": {"rev-vdW-DF2": [11.0, 11.3, 11.5], "r²SCAN+rVV10": [10.4, 10.8, 11.1], "optB88-vdW": [11.0, 11.3, 11.5], "RPBE": [11.5, 11.7, 11.9], "range": [1.1, 0.9, 0.8], "range_without_RPBE": [0.6, 0.5, 0.4]}}, "backward": {"rev-vdW-DF2_zero_point_change_to_the_top_eV": -0.01, "rev-vdW-DF2_prefactor_over_the_top_at_300_°C_per_s": "9.6e+11", "log10_rate_constant_per_s": {"rev-vdW-DF2": [8.4, 9.0, 9.5], "r²SCAN+rVV10": [8.5, 9.1, 9.5], "optB88-vdW": [8.6, 9.2, 9.6], "RPBE": [6.7, 7.6, 8.3], "range": [1.9, 1.6, 1.3], "range_without_RPBE": [0.2, 0.2, 0.1]}}}, "in_rev-vdW-DF2": {"apart": {"Ti(cyclo[CCHCHCHCHCH])(C6H6)*": "Ti to 4 Al and 1 Ti; C to 1 Al (×2)", "Ti(C6H6)*": "Ti to 4 Al and 1 Ti", "cyclo[CCHCHCHCHCH]*": "C to 2 Al"}, "along_the_path": {"before": {"eV_against_the_top_on_the_structures_mesh": -0.16, "parting_Ti1–C14_Å": 2.48, "bonded": "Ti to 4 Al and 1 Ti; C to 1 Al (×2)"}, "top": {"eV_against_the_top_on_the_structures_mesh": 0.0, "parting_Ti1–C14_Å": 3.3, "bonded": "Ti to 4 Al and 1 Ti; C to 1 Al (×2)"}, "after": {"eV_against_the_top_on_the_structures_mesh": -0.1, "parting_Ti1–C14_Å": 3.85, "bonded": "Ti to 4 Al and 1 Ti; C to 2 Al; C to 1 Al"}}, "at_the_top": {"bonds_to_the_slab_Å": {"Ti1–Ti(s)": [2.74], "Ti1–Al(s)": [2.77, 2.79, 2.85, 2.88], "C2–Al(s)": [2.55], "C14–Al(s)": [2.04]}, "own_bonds_Å": {"Ti1–C2": 2.31, "Ti1–C4": 2.33, "C2–C4": 1.45, "Ti1–C6": 2.38, "C4–C6": 1.41, "Ti1–C8": 2.33, "C6–C8": 1.41, "Ti1–C10": 2.34, "C8–C10": 1.43, "Ti1–C12": 2.38, "C2–C12": 1.43, "C10–C12": 1.41, "C14–C15": 1.41, "C15–C17": 1.39, "C17–C19": 1.4, "C19–C21": 1.39, "C14–C23": 1.41, "C21–C23": 1.4}, "bader_charge_e": -0.47, "bader_charges_e": {"Ti1": 1.01, "C2": -0.3, "C4": -0.16, "C6": -0.1, "C8": -0.14, "C10": -0.14, "C12": -0.11, "C14": -0.66, "C15": -0.04, "C17": -0.03, "C19": -0.03, "C21": -0.03, "C23": -0.1}, "work_function_eV": {"clean": 4.27, "with_it": 3.84}, "d_band_centre_of_the_bonded_atoms_when_clean_eV": 1.13, "largest_move_of_a_slab_atom_Å": 0.16, "wavenumbers_cm-1": "43i 42 55 69 75 93 114 120 145 156 170 195 296 318 337 354 386 391 424 574 589 606 610 628 698 709 739 785 802 825 837 877 893 913 937 952 971 974 982 995 999 1003 1039 1058 1098 1123 1130 1149 1174 1276 1303 1319 1349 1405 1406 1417 1439 1448 1470 1538 1553 3014 3021 3022 3064 3070 3080 3093 3096 3106 3107 3132", "structure_Å": "Ti1 0.00 0.00 1.38; C2 -0.05 2.01 2.52; H3 0.04 3.08 2.32; C4 1.13 1.29 2.96; H5 2.10 1.78 2.95; C6 0.95 0.03 3.56; H7 1.83 -0.54 3.88; C8 -0.32 -0.59 3.61; H9 -0.41 -1.60 3.99; C10 -1.48 0.12 3.18; H11 -2.47 -0.32 3.29; C12 -1.35 1.44 2.72; H13 -2.23 2.00 2.40; C14 0.42 -3.21 2.02; C15 -0.52 -3.96 2.77; H16 -1.53 -4.09 2.38; C17 -0.18 -4.55 3.98; H18 -0.93 -5.12 4.53; C19 1.11 -4.40 4.51; H20 1.37 -4.87 5.46; C21 2.05 -3.66 3.80; H22 3.07 -3.54 4.19; C23 1.71 -3.08 2.57; H24 2.47 -2.49 2.05; Ti(s) -0.03 -0.12 -1.36; Al(s) 2.34 0.76 0.06; Al(s) -2.35 -0.94 0.07; Al(s) 0.08 2.40 0.01; Al(s) -0.11 -2.60 0.15"}}, "notes": ["Whatever has over nine atoms other than H is in a wider cell than the rest. Each energy is taken against its own cell's clean slab."], "doubts": ["Some of these results are doubtful; see the notes after them."], "notes_on_the_results": {"doubts": ["Ti(C6H6)* has a moment, but r²SCAN+rVV10 would make the whole slab a magnet. So that method ran without spin, and its energy includes rev-vdW-DF2's change with spin, of -0.01 eV.", "Ti(C6H6)* has a moment in RPBE that differs from rev-vdW-DF2's by over 2 μB, so that energy may include the slab's own magnetism.", "The top had the program's warning on its electronic state: unconfirmed state."]}, "run_times": ["a search for a fragment's poses with the learned potential PET-MAD (136 atoms): 1,484 s on 16 vCPUs (AMD EPYC).", "a search for a step's saddles with the learned potential PET-MAD (136 atoms): 2,363 s on 16 vCPUs (AMD EPYC).", "rev-vdW-DF2 search for a saddle and its ends in our DFT code, with the learned potential PET-MAD choosing the steps, 2 runs (136 atoms): 2,375 to 8,372 s each on 16 vCPUs (AMD EPYC).", "rev-vdW-DF2 relaxation of a slab in our DFT code (112 atoms): 58 s on 16 vCPUs (AMD EPYC).", "rev-vdW-DF2 single point on a slab in our DFT code, with a search for lower electronic states, 3 runs (112 to 136 atoms): 32 to 644 s each on 16 vCPUs (AMD EPYC).", "r²SCAN+rVV10 single point on a slab in our DFT code, with a search for lower electronic states, 2 runs (112 to 136 atoms): 96 to 145 s each on 16 vCPUs (AMD EPYC).", "optB88-vdW single point on a slab in our DFT code, with a search for lower electronic states, 2 runs (112 to 136 atoms): 53 to 84 s each on 16 vCPUs (AMD EPYC, Intel Xeon).", "RPBE single point on a slab in our DFT code, with a search for lower electronic states, 2 runs (112 to 136 atoms): 35 to 47 s each on 16 vCPUs (AMD EPYC).", "searches for saddles and their ends with a learned potential, and not DFT (136 atoms): 13 s on one shared H100.", "rev-vdW-DF2 force constants of an adsorbate by finite differences in our DFT code, 4 runs (136 atoms): 1,676 to 2,487 s each on 16 vCPUs (AMD EPYC, Intel Xeon)."]}